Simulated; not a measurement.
{"formula": "C12H28O4P2S4", "space_group": "P-1", "property": "Bader charges", "method": {"name": "r²SCAN+rVV10, with Bader's analysis of the density", "program": "our DFT code", "known_error": "In our tests on over 100 crystals, our DFT code's and VASP's mean charges of an element differed by 0.01 e in the median, and by about 0.3 e at most, in perchlorates, where our DFT code's match a calculation with all the electrons."}, "notes": ["Sites are numbered by element in the order of the structure's list, and are given only where an element's atoms differ by 0.05 e or more.", "A Bader charge is not an oxidation state: in a salt it's usually smaller, and in an alloy it also counts how the atoms share the space.", "Our own script averages the atoms' charges, and gives any maximum of the density on a bond between two like atoms of a non-metal or metalloid to those atoms.", "The remaining notes are on the crystal's structure and ground state.", "In a crystal of molecules, the gap in r²SCAN+rVV10 was typically 35 to 45% narrower than by G₀W₀ in our tests."], "values": {"mean_charges_e": {"C": 0.13, "H": 0.03, "P": 2.97, "O": -1.35, "S": -0.73}, "charges_of_unlike_sites_e": {"C1": -0.01, "C2": -0.02, "C3": -0.01, "C4": -0.02, "C5": 0.43, "C6": 0.42, "S1": -1.02, "S2": -0.43}, "mean_basin_volumes_Å3": {"C": 8.9, "H": 7.0, "P": 5.6, "O": 14.5, "S": 31.5}}, "structure": {"cell": {"a": 7.889, "b": 8.214, "c": 8.447, "alpha": 97.42, "beta": 111.36, "gamma": 94.64}, "sites": [["C", "2i", 0.1355, 0.0225, 0.3889], ["C", "2i", 0.1274, 0.4265, 0.8204], ["C", "2i", 0.2217, 0.6273, 0.6536], ["C", "2i", 0.2613, 0.2295, 0.2488], ["C", "2i", 0.2477, 0.5823, 0.828], ["C", "2i", 0.2634, 0.0595, 0.2982], ["H", "2i", -0.0052, 0.035, 0.3078], ["H", "2i", -0.0175, 0.4372, 0.7534], ["H", "2i", 0.0791, 0.6452, 0.5864], ["H", "2i", 0.1225, 0.2441, 0.1656], ["H", "2i", 0.1397, 0.8974, 0.4192], ["H", "2i", 0.1485, 0.4025, 0.9498], ["H", "2i", 0.1777, 0.1105, 0.5094], ["H", "2i", 0.1624, 0.3212, 0.7511], ["H", "2i", 0.2548, 0.5275, 0.5759], ["H", "2i", 0.3062, 0.3232, 0.3651], ["H", "2i", 0.3108, 0.7408, 0.666], ["H", "2i", 0.3539, 0.2503, 0.1818], ["H", "2i", 0.3925, 0.5733, 0.8995], ["H", "2i", 0.4036, 0.042, 0.3766], ["P", "2i", 0.3261, 0.806, 0.1107], ["O", "2i", 0.1964, 0.721, 0.9226], ["O", "2i", 0.201, 0.9379, 0.1366], ["S", "2i", 0.4194, 0.6697, 0.2844], ["S", "2i", 0.4391, 0.0706, 0.9022]], "relaxed_in": "r²SCAN+rVV10", "starting_structure": "a measured one from the Crystallography Open Database"}, "ground_state": {"method": "r²SCAN+rVV10", "program": "our DFT code", "energy_above_hull_meV_per_atom": 67, "magnetic_order": "none"}, "notes_on_the_results": {"notes": ["The remaining notes are on the crystal's structure and ground state.", "Its volume ends 5% smaller than in the measured structure from which it began. The calculation leaves out thermal and zero-point expansion."]}, "run_times": {"this_property": ["Our DFT code, r²SCAN+rVV10 single point with Bader charges (50 atoms, 96 k-points): 62 s on 16 vCPUs (Intel Xeon)."]}}